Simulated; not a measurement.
{"material": "amorphous SiO₂/largely crystalline HfO₂ with an oxide layer of 75% Ta and 25% Y", "family": "dipole layers between amorphous silica and largely crystalline hafnia", "design": {"dopant": "Ta", "codopant": "Y", "share": 25}, "added_cations_1e14_per_cm2": {"Ta": 5.44, "Y": 1.81}, "method": "Learned potentials made this structure. NEP89 quenched the two films, and PET-MAD relaxed them, and then, with every mass set to 25 u, melted the middle of the stack at 5000 K, held it at 3200 K for 4.5 ps, cooled it to 1400 K in 9 ps and then to 100 K, and relaxed it. r²SCAN at 500 eV (PAW, Γ point, dipole correction) then relaxed it for up to 12 steps, towards 0.12 eV/Å. Atoms tagged 0 stayed where the potentials put them, and those tagged 2 moved as one body. The undoped stacks' and crystalline oxides' values were calculated beforehand in the DFT code, with the same PAW files. A threshold shift is the vacuum step of a blank, which is the same stack with a layer of HfO₂, less this stack's.", "check_against_measurements": "This method missed its check: for six elements, differences between mean shifts were 0.32 V off, where 0.25 was allowed and predicting no change gives 0.44. That supports a large change's direction, and not its size. The other quantities are unchecked. Measured with Y alone, in other stacks: −0.14 V for 0.1 nm of its oxide, and −0.22 V for 0.7 nm (Zheng et al., IEEE Transactions on Electron Devices, 2022).", "limits": "There is no silicon channel, gate metal or fixed charge, and the layer was put at the interface by hand. The potentials have no explicit long-range electrostatics. PET-MAD's energies favour large dipoles more than r²SCAN's do, so it probably exaggerates differences between layers. The slab's free faces can set its gap. The melt's height is fixed by an assumed volume for each oxide, which the added thickness mostly repeats.", "note": "This is one small glass. Its step scatters from glass to glass by 0.6 to 1.2 V, depending on the layer, so only the mean of many is a prediction. A state's shares are as the DFT code divides it among the atoms, and another division would give other shares.", "zero_of_the_shifts": "The blank only adds HfO₂ to HfO₂, which should shift nothing, yet its vacuum step lies 0.26 ± 0.05 V from that of the stack with no layer, for an unknown cause. So the zero of these shifts is unsure by about that much, and those from the blank were mostly more negative than the measured ones. This layer's mean shift is negative from the blank and positive from the stack with no layer, so the calculation doesn't show which way it moves a threshold.", "threshold_shift_of_all_cells_V": {"mean": -0.207, "standard_error": 0.069, "cells": 126, "mean_from_the_stack_with_no_layer": 0.056}, "r2SCAN": {"vacuum_step_hafnia_less_silica_eV": -1.467, "slab_gap_eV": 4.219, "highest_filled_state_shares": {"O": 0.95, "Si": 0.0, "Hf": 0.03, "Ta": 0.01, "Y": 0.0}, "lowest_empty_state_shares": {"O": 0.39, "Si": 0.0, "Hf": 0.2, "Ta": 0.41, "Y": 0.0}, "threshold_shift_V": -0.178, "largest_force_left_eV_per_angstrom": 0.37, "dopants": {"Ta": {"effective_coordination_number": 4.93, "oxygen_bond_angstrom": 1.928, "share_of_its_oxygens_on_Si": 0.24, "share_of_its_oxygens_on_Hf": 0.66}, "Y": {"effective_coordination_number": 4.95, "oxygen_bond_angstrom": 2.253, "share_of_its_oxygens_on_Si": 0.5, "share_of_its_oxygens_on_Hf": 0.42}}, "Si_O_Si_bridges": 43, "oxygens_on_one_Si": 10, "O_O_bonds": 0}, "structure_from_the_learned_potentials": {"cell_angstrom": [10.5, 10.5, 29.0], "elements": "O Si Si O O Si Si O O Si O O Si O O O O O Si O O O O O O O O O Si O O Si O O O Si Si O O O Si O O O Si O O Si O O Si Si Si O Si O O O O Si O O Si Si Si O Si Si O O O O O O Hf O Hf Hf O O O O Hf Hf O Hf O O O O O O Hf Hf O O Hf Hf O O Hf O O Hf Hf O O O O Hf Hf O O Hf O O Hf O O O O O Hf O O Hf O Hf O Hf O O O O Hf O O O Hf O O O O Hf O O O Ta Ta O Ta O O O Ta O Ta O O Y O O O O O O Y O O Ta", "tags": "01110100000101101000111101010101000000001111011110100011100101011101100111221122212122111222121122112212222111121121112212121211122222121122112111111111111111111111111111", "positions_angstrom": [[0.079, 10.281, 7.363], [7.662, 5.026, 13.15], [7.987, 5.048, 10.054], [0.954, 3.352, 9.446], [1.404, 2.57, 7.159], [7.14, 3.229, 8.803], [5.028, 10.358, 6.727], [2.867, 2.865, 5.049], [10.083, 4.404, 7.382], [9.795, 4.608, 5.771], [2.537, 8.238, 8.131], [6.794, 1.929, 9.691], [1.362, 2.436, 5.537], [8.504, 8.342, 11.332], [5.775, 10.446, 10.888], [9.0, 10.304, 5.204], [8.435, 6.51, 9.512], [5.268, 10.115, 8.306], [1.043, 3.939, 7.959], [8.203, 4.44, 5.42], [8.659, 9.182, 8.882], [6.485, 4.613, 9.484], [0.527, 2.717, 11.84], [0.658, 8.938, 9.788], [4.459, 1.349, 6.423], [10.223, 10.226, 11.91], [0.972, 0.906, 5.147], [4.009, 8.774, 10.378], [0.024, 10.211, 5.725], [2.463, 4.369, 11.29], [4.045, 9.175, 6.194], [6.41, 1.4, 11.199], [6.815, 3.069, 7.203], [0.403, 8.743, 5.204], [2.076, 5.134, 7.564], [9.358, 0.05, 8.415], [3.682, 5.298, 7.786], [0.218, 3.483, 5.01], [10.279, 6.094, 5.321], [7.656, 1.917, 5.084], [3.408, 8.317, 11.805], [9.448, 2.178, 18.248], [8.24, 4.911, 11.647], [1.654, 0.821, 10.489], [0.621, 7.326, 5.944], [3.822, 5.487, 9.385], [5.184, 2.429, 15.142], [5.362, 9.402, 9.755], [6.413, 8.17, 9.676], [2.228, 7.192, 5.733], [1.04, 9.914, 11.04], [4.264, 2.882, 5.895], [7.805, 0.562, 5.949], [8.265, 0.832, 7.494], [1.527, 3.846, 12.555], [5.434, 2.42, 11.908], [8.642, 3.743, 9.303], [6.435, 10.212, 5.944], [4.238, 3.925, 7.152], [2.684, 5.748, 10.51], [4.31, 6.599, 7.032], [1.392, 6.462, 9.805], [3.308, 7.849, 6.742], [0.554, 2.038, 10.326], [1.156, 7.745, 8.813], [9.842, 1.15, 9.564], [7.058, 3.302, 5.632], [8.016, 8.043, 9.831], [3.221, 6.715, 11.697], [5.545, 3.432, 5.015], [0.199, 7.421, 7.528], [7.674, 0.887, 12.182], [1.385, 7.104, 19.77], [6.934, 8.691, 13.292], [4.111, 3.792, 22.464], [0.229, 3.794, 23.938], [5.46, 9.095, 19.796], [0.511, 8.861, 19.841], [5.527, 5.546, 21.981], [2.997, 5.541, 22.176], [2.671, 0.29, 23.986], [1.548, 2.133, 18.231], [6.775, 2.041, 23.564], [5.543, 5.366, 19.879], [8.248, 5.542, 22.176], [6.776, 9.04, 23.564], [7.578, 4.266, 16.509], [1.469, 4.095, 19.779], [4.237, 5.33, 18.331], [7.92, 7.29, 23.988], [5.48, 3.794, 23.936], [5.524, 2.044, 21.979], [9.333, 5.483, 16.054], [1.526, 9.039, 23.566], [4.176, 3.739, 20.346], [9.55, 3.825, 20.414], [1.526, 5.54, 23.567], [4.112, 7.292, 22.465], [4.618, 8.464, 18.052], [7.322, 8.98, 18.898], [1.526, 2.041, 23.564], [0.23, 0.294, 23.938], [7.065, 0.797, 19.704], [9.363, 3.791, 22.464], [9.362, 7.293, 22.464], [0.229, 7.296, 23.94], [0.275, 2.045, 21.981], [6.67, 3.77, 19.721], [9.921, 0.311, 20.114], [3.012, 3.685, 18.593], [0.191, 2.29, 19.791], [2.998, 9.04, 22.176], [6.614, 6.446, 18.455], [4.828, 6.654, 16.865], [7.921, 0.29, 23.987], [9.8, 8.785, 18.21], [8.46, 0.37, 18.3], [4.456, 0.256, 20.313], [2.67, 7.288, 23.989], [2.997, 2.043, 22.175], [8.454, 7.44, 16.576], [8.248, 9.042, 22.176], [10.099, 8.764, 15.971], [2.672, 3.79, 23.99], [4.384, 2.211, 18.109], [9.361, 0.292, 22.463], [2.022, 9.612, 18.785], [5.639, 2.077, 19.833], [3.056, 3.809, 16.561], [4.111, 0.292, 22.463], [5.479, 0.296, 23.937], [0.277, 5.546, 21.982], [8.248, 2.042, 22.174], [5.479, 7.295, 23.94], [0.215, 2.055, 16.482], [0.276, 9.045, 21.98], [0.309, 6.82, 15.697], [7.187, 1.302, 16.946], [6.776, 5.54, 23.566], [5.526, 9.044, 21.981], [2.967, 7.246, 16.59], [1.956, 1.608, 15.568], [7.922, 3.79, 23.989], [0.134, 5.573, 19.895], [9.785, 0.214, 16.66], [9.075, 2.33, 15.202], [6.232, 5.876, 12.927], [3.685, 1.953, 16.214], [2.893, 9.13, 17.202], [9.473, 5.748, 18.226], [8.304, 7.349, 18.45], [2.062, 9.149, 12.027], [3.92, 0.069, 16.53], [2.718, 3.45, 13.64], [7.333, 2.683, 15.64], [4.251, 8.43, 13.189], [8.517, 9.728, 12.629], [4.747, 7.311, 20.417], [7.083, 3.637, 13.798], [4.828, 3.853, 13.311], [5.963, 7.872, 15.707], [0.312, 4.129, 16.218], [9.3, 9.377, 14.277], [9.303, 7.312, 20.294], [8.546, 5.772, 14.231], [4.501, 5.869, 14.933], [1.987, 5.353, 15.161], [1.499, 9.296, 15.986], [0.815, 5.036, 13.347], [5.696, 7.477, 13.933]]}, "structure_after_r2SCAN": {"cell_angstrom": [10.5, 10.5, 29.0], "elements": "O Si Si O O Si Si O O Si O O Si O O O O O Si O O O O O O O O O Si O O Si O O O Si Si O O O Si O O O Si O O Si O O Si Si Si O Si O O O O Si O O Si Si Si O Si Si O O O O O O Hf O Hf Hf O O O O Hf Hf O Hf O O O O O O Hf Hf O O Hf Hf O O Hf O O Hf Hf O O O O Hf Hf O O Hf O O Hf O O O O O Hf O O Hf O Hf O Hf O O O O Hf O O O Hf O O O O Hf O O O Ta Ta O Ta O O O Ta O Ta O O Y O O O O O O Y O O Ta", "tags": "01110100000101101000111101010101000000001111011110100011100101011101100111221122212122111222121122112212222111121121112212121211122222121122112111111111111111111111111111", "positions_angstrom": [[0.079, 10.281, 7.363], [7.315, 5.342, 13.049], [7.877, 5.17, 9.97], [1.015, 3.377, 9.465], [1.404, 2.57, 7.159], [7.115, 3.284, 8.78], [5.028, 10.358, 6.727], [2.867, 2.865, 5.049], [10.083, 4.404, 7.382], [9.795, 4.608, 5.771], [2.537, 8.238, 8.131], [6.735, 1.989, 9.634], [1.362, 2.436, 5.537], [8.31, 8.32, 11.336], [6.025, 10.372, 10.817], [9.0, 10.304, 5.204], [8.405, 6.576, 9.375], [5.268, 10.115, 8.306], [1.043, 3.939, 7.959], [8.203, 4.44, 5.42], [8.573, 9.239, 8.904], [6.41, 4.683, 9.351], [0.479, 2.798, 11.815], [0.568, 8.97, 9.701], [4.459, 1.349, 6.423], [9.981, 10.243, 11.78], [0.972, 0.906, 5.147], [3.919, 9.032, 10.391], [0.024, 10.211, 5.725], [2.572, 4.445, 11.468], [4.045, 9.175, 6.194], [6.36, 1.431, 11.118], [6.815, 3.069, 7.203], [0.403, 8.743, 5.204], [2.076, 5.134, 7.564], [9.358, 0.05, 8.415], [3.682, 5.298, 7.786], [0.218, 3.483, 5.01], [10.279, 6.094, 5.321], [7.656, 1.917, 5.084], [3.265, 8.47, 11.752], [8.812, 2.736, 18.165], [7.939, 5.181, 11.571], [1.562, 0.814, 10.556], [0.621, 7.326, 5.944], [3.788, 5.455, 9.401], [4.798, 2.938, 14.934], [5.352, 9.397, 9.737], [6.304, 8.097, 9.612], [2.228, 7.192, 5.733], [0.836, 9.916, 11.009], [4.264, 2.882, 5.895], [7.805, 0.562, 5.949], [8.265, 0.832, 7.494], [1.497, 3.809, 12.624], [5.208, 2.307, 11.733], [8.587, 3.826, 9.344], [6.435, 10.212, 5.944], [4.238, 3.925, 7.152], [2.684, 5.794, 10.538], [4.31, 6.599, 7.032], [1.382, 6.486, 9.833], [3.308, 7.849, 6.742], [0.523, 2.066, 10.322], [1.142, 7.756, 8.806], [9.827, 1.216, 9.512], [7.058, 3.302, 5.632], [7.923, 8.065, 9.807], [3.269, 6.849, 11.624], [5.545, 3.432, 5.015], [0.199, 7.421, 7.528], [7.597, 1.134, 12.148], [0.821, 7.655, 19.759], [6.675, 8.876, 13.224], [3.469, 4.328, 22.314], [-0.413, 4.33, 23.788], [4.938, 9.736, 19.688], [0.017, 9.417, 19.714], [4.884, 6.083, 21.831], [2.355, 6.078, 22.026], [2.029, 0.826, 23.837], [0.926, 2.61, 18.111], [6.133, 2.577, 23.414], [4.886, 5.899, 19.72], [7.606, 6.078, 22.026], [6.134, 9.576, 23.414], [7.023, 4.812, 16.32], [0.881, 4.633, 19.549], [3.615, 5.856, 18.126], [7.278, 7.826, 23.838], [4.838, 4.331, 23.786], [4.882, 2.58, 21.829], [8.834, 5.932, 16.004], [0.884, 9.575, 23.416], [3.518, 4.237, 20.16], [8.963, 4.378, 20.282], [0.884, 6.076, 23.417], [3.47, 7.828, 22.315], [4.124, 9.21, 17.908], [6.827, 9.518, 18.707], [0.883, 2.577, 23.414], [-0.412, 0.83, 23.788], [6.311, 1.19, 19.656], [8.721, 4.328, 22.314], [8.72, 7.829, 22.314], [-0.413, 7.832, 23.79], [-0.367, 2.581, 21.831], [6.002, 4.274, 19.556], [9.282, 0.835, 19.967], [2.424, 4.145, 18.345], [-0.408, 2.843, 19.661], [2.356, 9.577, 22.026], [6.024, 6.978, 18.346], [4.35, 7.34, 16.862], [7.279, 0.826, 23.837], [9.396, 9.088, 18.106], [7.789, 0.951, 18.25], [3.786, 0.799, 20.173], [2.028, 7.824, 23.839], [2.355, 2.579, 22.025], [7.956, 7.88, 16.46], [7.605, 9.578, 22.026], [9.604, 9.223, 15.96], [2.03, 4.327, 23.84], [3.768, 2.73, 17.846], [8.719, 0.828, 22.313], [1.486, 10.214, 18.654], [4.947, 2.603, 19.614], [2.471, 4.311, 16.299], [3.469, 0.828, 22.313], [4.837, 0.832, 23.787], [-0.365, 6.082, 21.832], [7.606, 2.579, 22.024], [4.837, 7.831, 23.79], [-0.429, 2.525, 16.413], [-0.366, 9.581, 21.83], [-0.166, 7.284, 15.622], [6.538, 1.905, 16.961], [6.134, 6.076, 23.416], [4.884, 9.581, 21.831], [2.473, 7.925, 16.515], [1.215, 2.096, 15.373], [7.28, 4.326, 23.839], [-0.422, 6.102, 19.772], [9.102, 0.638, 16.682], [8.487, 2.73, 15.137], [5.865, 6.144, 12.909], [3.011, 2.547, 15.689], [2.384, 9.81, 17.059], [8.899, 6.215, 18.127], [7.762, 7.854, 18.35], [1.795, 9.054, 11.971], [3.318, 0.723, 16.208], [2.65, 3.141, 13.621], [6.752, 3.176, 15.562], [4.008, 8.779, 13.144], [8.224, 9.854, 12.521], [4.164, 7.867, 20.237], [6.737, 3.917, 13.59], [4.605, 3.92, 12.878], [5.58, 8.411, 15.668], [-0.213, 4.596, 16.192], [8.948, 9.772, 14.192], [8.66, 7.785, 20.176], [8.252, 6.076, 14.089], [4.055, 6.472, 14.983], [1.555, 6.029, 15.179], [0.947, 9.877, 15.883], [0.896, 5.068, 13.378], [5.359, 7.765, 13.958]]}, "run_times": ["melt and quench of 2 cells with the learned potential PET-MAD, 64 runs (170 atoms): 2,291 to 6,774 s each on 4 vCPUs (AMD EPYC, Intel Xeon).", "r²SCAN relaxation, 128 runs (170 atoms): 118 to 1,296 s each on 16 vCPUs (AMD EPYC, Intel Xeon).", "HSE06 single point, 4 runs (170 atoms): 442 to 1,157 s each on 16 vCPUs (AMD EPYC)."]}